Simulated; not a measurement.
{"formula": "Y7Fe2Se2", "space_group": "Imm2", "property": "magnetic moments under pressure", "method": {"name": "r²SCAN, from cells of slightly less and more volume with the shape and atoms relaxed, at 0 K", "program": "dft", "known_error": "In our tests of r²SCAN on three strongly magnetic metals, the net moment's fall with pressure was within 12% of the measured one in two of them, but three times too small in YFe₂, and in 29 crystals whose d ln m/d ln V was 1 or more, another meta-GGA found no magnetic order in half, and typically differed by a factor of two in the rest."}, "notes": ["The remaining notes are on the crystal's structure and ground state.", "r²SCAN can give a metal moments that are too large, or that the real one lacks, and can choose the wrong order."], "values": {"log_moment_slope_with_log_volume": 1.15, "hydrostatic_bulk_modulus_GPa": 58.2}, "structure": {"cell": {"a": 3.934, "b": 15.248, "c": 9.273}, "sites": [["Y", "2a", 0, 0, 0], ["Y", "4d", 0, 0.1235, 0.4031], ["Y", "4d", 0, 0.3139, 0.6174], ["Y", "4d", 0, 0.3625, 0.2472], ["Fe", "4d", 0, 0.2377, 0.9179], ["Se", "2a", 0, 0, 0.6537], ["Se", "2b", 0, 0.5, 0.748]], "relaxed_in": "r²SCAN", "starting_structure": "a guess, made by putting other elements into a known structure and scaling its cell"}, "ground_state": {"method": "r²SCAN", "program": "dft", "energy_above_hull_meV_per_atom": 75, "magnetic_order": "antiferromagnetic"}, "notes_on_the_results": {"notes": ["With 2% less and more volume (steps of 0.02 in ln V), and the shape and atoms relaxed, in the same magnetic order, the pressure changes by +1.19 and −1.14 GPa, which is a bulk modulus of 58.2 GPa. Each 1% of volume changes a by 0.32%, b by 0.29% and c by 0.39%.", "The integral of the spin density's size, which is 0.79 μB per atom, changes by −2.77% when squeezed and by +1.82% when stretched, so d ln m/d ln V is 1.15."]}, "run_times": {"this_property": ["r²SCAN relaxation in a fixed cell, 6 runs (22 atoms, 180 k-points, spin-polarised): from 5.8 min (8 steps) to 27 min (10 steps) on 16 vCPUs, summing to 69 min."]}}